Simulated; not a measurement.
{"formula": "CaMn2SnO6", "space_group": "R3", "property": "surface energy and band edges", "of": {"face": "(1 0 -1 7)", "terminations": ["half a plane of O, with O (out of MnO) at 0.35 Å, Ca at 0.45 Å and SnO2 at 1.15 Å beneath it as cut", "O, with Mn (out of MnO) at 0.36 Å, half a plane of O at 0.58 Å and Mn at 1.12 Å beneath it as cut"]}, "method": {"name": "r²SCAN+U (U = 1.7 eV on Mn) on a slab", "program": "dft"}, "notes": ["The cut isn't flat, but goes round some atoms.", "The cut breaks 11.3 Mn–O (2.00 to 2.25 Å), 9.7 Ca–O (2.28 to 2.44 Å) and 1.6 Sn–O (2.11 Å) bonds per nm², for the two new faces together.", "The slab's two sides differ, so its energy and stress are their means, and any pair of numbers is in the order of the terminations.", "With a U, the d or f electrons at a face may have several states, and no other was sought.", "The slab is bare and stoichiometric. A learned potential (PET-OMat) chose its cut.", "The values leave out spin–orbit coupling.", "The remaining notes are on the crystal's structure and ground state.", "In our tests on oxides, the gap in r²SCAN with a U missed measured ones by 0.5 eV on average, and was about as often too wide as too narrow.", "r²SCAN+U can choose the wrong magnetic order, or give one to a crystal that really has none."], "caution": "Some of these results are doubtful; see the notes after them.", "values": {"mean_surface_energy_J_per_m2": null, "ionisation_energy_eV": null, "electron_affinity_eV": null}, "structure": {"cell": {"a": 5.279, "c": 14.462}, "sites": [["Ca", "3a", 0, 0, 0], ["Mn", "3a", 0, 0, 0.213], ["Mn", "3a", 0, 0, 0.7265], ["Sn", "3a", 0, 0, 0.5197], ["O", "9b", 0.0372, 0.365, 0.7952], ["O", "9b", 0.0766, 0.7392, 0.2825]], "relaxed_in": "r²SCAN+U (U = 1.7 eV on Mn)", "starting_structure": "a calculated one from the Alexandria database", "slab": {"atoms": 90, "thickness_A": 16.9, "surface_cell": {"a": 5.28, "b": 12.0, "gamma": 102.7}}}, "ground_state": {"method": "r²SCAN+U", "program": "dft", "energy_above_hull_meV_per_atom": 58, "magnetic_order": "ferromagnetic"}, "notes_on_the_results": {"notes": ["As cut, the slab has an electric field inside, from a polar cut or from charge that passes between its sides, and it wasn't relaxed. Another termination of this face needn't have one. Such a field tilts a slab's levels, and makes its energy depend on its thickness. So its figures are unreliable, and none is given as a value."], "on_the_method": {"known_error": "None applies, since it gives no value."}}, "run_times": {"this_property": ["The learned potential PET-OMat, first guess at the structure, which DFT may not use (10 atoms): 11 s on 4 vCPUs (AMD EPYC).", "The learned potential PET-OMat, screening and relaxations of candidate slabs, 6 runs (at most 96 atoms): from 47 s (1 face) to 4.3 min (13 faces) on 16 vCPUs (AMD EPYC), summing to 11 min.", "r²SCAN+U single point, 25 runs (spin-polarised): from 30 s (10 atoms, 260 k-points) to 22 min (90 atoms, 55 k-points, cell with vacuum) on 16 vCPUs, summing to 2.1 h.", "r²SCAN+U single point, 5 runs (10 atoms, spin-polarised): from 39 s (252 k-points) to 57 s (324 k-points) on 4 vCPUs (AMD EPYC), summing to 4.0 min.", "r²SCAN+U relaxation in a fixed cell, 5 runs (spin-polarised, cell with vacuum): from 2.0 min (40 atoms, 12 k-points, 9 steps) to 32 min (90 atoms, 20 k-points, 23 steps) on 16 vCPUs (Intel Xeon), summing to 47 min.", "r²SCAN+U single point with band energies, 2 runs (spin-polarised, cell with vacuum): 4.4 min (60 atoms, 20 k-points, bands at 29 k-points) and 18 min (90 atoms, 42 k-points, bands at 17 k-points) on 16 vCPUs (Intel Xeon).", "r²SCAN+U single point with band energies, 2 runs (10 atoms, bands at 1 k-point, spin-polarised): 6 s (4×4×4 k-mesh) and 12 s (196 k-points) on 4 vCPUs (AMD EPYC).", "HSE06 single point with band energies (10 atoms, 4×4×4 k-mesh, bands at 2 k-points, spin-polarised): 37 s on 16 vCPUs (Intel Xeon).", "HSE06 single point, 2 runs (9 k-points, spin-polarised, cell with vacuum): 3.9 min (40 atoms) and 16 min (60 atoms) on 16 vCPUs (Intel Xeon).", "Together these used 60 vCPU-hours.", "These runs were for 6 cuts of its faces together."]}}